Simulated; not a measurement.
{"formula": "Mg2Ir5AlP2", "space_group": "P4/mbm", "property": "optical response and colour of a metal", "method": {"name": "r²SCAN", "program": "dft", "known_error": "In our tests on 21 metals, its reflectance near 633 nm missed the measured one by 4 percentage points in the median, but by 19 to 28 in copper, TiN and AuAl₂, and in an earlier test by 38 in VN."}, "notes": ["The spectrum is that of independent particles, without local fields or spin–orbit coupling. The free electrons' damping isn't calculated, but taken as 0.1 eV. The transitions between bands are smeared by 0.1 eV, and their lifetimes, which would smooth peaks and dips, are left out.", "The lowest plasmon is taken as the first energy at which ε₁ rises through zero with an ε₂ under 2, or under 5 if that zero is sharp. The strongest peak of energy loss can lie far higher. Over 8 eV ε₁ often grazes zero, so the plasmon can be many eV wide, and another zero could have counted. Its energy hasn't been tested against measurement."], "structure": {"cell": {"a": 9.292, "c": 3.367}, "sites": [["Mg", "4g", 0.1724, 0.6724, 0], ["Ir", "2c", 0, 0.5, 0.5], ["Ir", "8j", 0.0726, 0.2081, 0.5], ["Al", "2a", 0, 0, 0], ["P", "4g", 0.3706, 0.8706, 0]], "relaxed_in": "r²SCAN", "starting_structure": "a calculated one from the Alexandria database"}, "values": {"unscreened_plasma_energy_of_free_electrons_eV": 5.1, "least_unscreened_plasma_energy_over_polarisations_eV": 2.92, "polarisation_of_plasmon_and_onset": "along c", "lowest_plasmon_eV": 21.23, "interband_onset_eV": null, "reflectance_percent": {"450 nm": 48, "550 nm": 55, "633 nm": 56, "650 nm": 56}, "permittivity_at_633_nm": {"ε1": 0.42, "ε2": 11}, "interband_ε2": {"0.5 eV": 56, "0.75 eV": 41, "1 eV": 23, "1.25 eV": 19, "1.5 eV": 13, "2 eV": 11, "3 eV": 11, "5 eV": 8.7}, "colour_CIELAB": {"L*": 79, "a*": -1, "b*": 7, "C*": 7}, "sunlight_absorbed_by_an_opaque_piece_percent": 42, "daylight_through_a_10_nm_film_percent": 31, "width_of_hyperbolic_range_eV": 0.0, "absorption_of_a_small_sphere_in_water_um2_per_um3": {"400 to 700 nm": 19, "700 to 1350 nm": 5.2}, "mean_interband_ε2_from_800_to_2500_nm": 28}, "ground_state": {"method": "r²SCAN", "program": "dft", "energy_above_hull_meV_per_atom": 95, "magnetic_order": "none"}, "notes_on_the_results": {"notes": ["A reflectance is a flat surface's at normal incidence, and the colour is that of its mirror reflection in daylight. They and ε are means over polarisations. The film is free-standing, and the sunlight is AM1.5G. The sphere is far smaller than the wavelength, and a value for a range is a mean over photon energy.", "The crystal is so anisotropic that the film is calculated from the whole tensor of ε, and not from its mean. The film's value is the daylight that passes through flat grains which are much wider than the wavelength, averaged over all their orientations, for unpolarised light that falls face on. A single crystal 10 nm thick would pass 25 to 37%, depending on its orientation. A film whose grains are far smaller than its thickness would pass 32%, by Bruggeman's effective medium. We haven't tested either model of the grains against a measured film, and grains of a size between them can give a value outside both.", "The free electrons' plasma energy is 5.10 eV (2.9 across c and 7.8 along c). The plasmon is given for light polarised along c, where the crystal conducts best. That polarisation's ε₁ first rises through zero at 3.16 eV, but with an ε₂ of 4.8 that is too damped to count as a plasmon. With such a loss a zero counts only if its width is under a fifth of its energy, and this one's width is 0.97 eV. The lowest zero that is sharp, or has little loss, is the plasmon at 21.23 eV.", "For light polarised along c, the ε₂ of the transitions between bands is already over 1 at 0.3 eV, the lowest energy that is looked at, so no onset is given. A clear window, in which it stays under 1 just above the plasmon, is looked for only where the plasmon lies under 5 eV.", "At 633 nm, by axis, ε is 9.1 + 13i across c and −17 + 6.6i along c. Depending on the polarisation, it reflects 41% across c and 85% along c, a contrast of 44 points.", "Between 0.5 and 5 eV, a small sphere of it in water absorbs with its most prominent peak at 2.82 eV, where its cross-section for each volume is 31 μm² per μm³ and ε is −2.8 + 4.6i for the polarisation that absorbs most. By 5 eV that cross-section has risen further, to 44. The sphere's plasmon needs ε₁ near −3.5 and a small ε₂.", "From 1.04 eV to 3.16 eV, ε₁ is negative for one polarisation and positive for another, and that is the widest of several such stretches. But to count as hyperbolic it has to be larger in size than ε₂ in both, and no such range is 0.05 eV wide. Within that stretch it comes nearest at 1.96 eV, where ε is 9.1 + 13i across c and −17 + 6.5i along c."]}, "run_times": {"this_property": ["r²SCAN single point with independent-particle optics (20 atoms, 224 k-points, 112-point k-mesh for the optics, 263 bands, k·p interpolation between the k-points): 7.1 min on 4 vCPUs (Intel Xeon)."]}}